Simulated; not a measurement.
{"formula": "Tl3La2HoTe6", "space_group": "C2/m", "property": "band gap", "method": {"name": "HSE06, without phonons or spin–orbit coupling, but for the values that name the coupling", "program": "Our DFT code (and our DFT code for the ground state's spin–orbit coupling)", "known_error": "In our tests on six semiconductors with 4f electrons in the core, HSE06's gap was narrower than the measured one, mostly an edge of absorption, by 0.35 eV on average and by up to 0.6."}, "notes": ["HSE06's band edges were sought on its k-mesh, at points where the ground state's bands lie at or near their edges, and where its own levels pointed to a narrower gap. So a place that symmetry doesn't fix is usually taken from those bands, and is only rough.", "Real 4f levels can lie within the gap, and absorb light below it.", "Coordinates of k are in the reciprocal axes of the conventional cell.", "The remaining notes are on the crystal's structure and ground state.", "Ho is calculated as trivalent, with its 4f electrons held in the core, so their moment and levels are left out. Its PAW file is pslibrary's, regenerated with an added f projector that was set by agreement with VASP."], "structure": {"cell": {"a": 7.886, "b": 13.649, "c": 8.467, "beta": 108.07}, "sites": [["Tl", "2a", 0, 0, 0], ["Tl", "4g", 0, 0.3298, 0], ["La", "4h", 0, 0.1661, 0.5], ["Ho", "2d", 0, 0.5, 0.5], ["Te", "4i", 0.2548, 0, 0.7243], ["Te", "8j", 0.2334, 0.3398, 0.7202]], "relaxed_in": "r²SCAN+rVV10", "starting_structure": "a calculated one from the Alexandria database"}, "values": {"band_gap_eV": 1.19, "gap_type": "indirect", "valence_top_at": "zone-boundary point k = (0, 0, 0.5)", "conduction_bottom_at": "near k = (0.65, 0, −0.49)", "least_direct_gap_eV": 1.82, "least_direct_gap_at": "zone-boundary point k = (0, 0, 0.5)", "band_gap_with_spin_orbit_eV": 1.09, "least_direct_gap_with_spin_orbit_eV": 1.67}, "ground_state": {"method": "r²SCAN+rVV10", "program": "Our DFT code, and our DFT code for spin–orbit coupling", "energy_above_hull_meV_per_atom": 5, "band_gap_eV": 1.04, "band_gap_with_spin_orbit_eV": 0.93, "magnetic_order_without_4f_moments": "none"}, "notes_on_the_results": {"notes": ["The gap with spin–orbit coupling is HSE06's, less the 0.10 eV that the coupling takes from the gap in r²SCAN+rVV10 on this structure. That is only an estimate. The least direct gap with it is estimated in the same way. HSE06 itself wasn't run with the coupling, which the build that ran it can't add with 4f electrons in the core.", "The remaining notes are on the crystal's structure and ground state.", "The earlier builds can't add it with PAW files that hold 4f electrons in the core. The two runs' gaps are 0.93 eV with the coupling and 1.03 eV without it, and the gap that is given adds that change to the ground state's own."]}, "run_times": {"this_property": ["Our DFT code, HSE06 single point with band energies (12 atoms, 36 k-points, bands at 6 k-points): 4.6 min on 32 vCPUs (Intel Xeon)."]}}